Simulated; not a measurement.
{"fragment": "CHCHC", "formula": "C3H2", "face": "Ru(10-11)", "about": "Part of a network of reactions for the thermal atomic layer deposition of Ru on itself. The slab was cut from the crystal at rev-vdW-DF2's lattice (a = 2.711, c = 4.276 Å), and is 6.5 Å thick, with its lowest 50% of atoms held. In rev-vdW-DF2 its surface energy is 10% above that of the lowest face that was tried, (0001). In rev-vdW-DF2's tests of this slab with Cl, CO and an adatom, a finer k-mesh than the energies' moved an energy of adsorption by up to 0.02 eV (1.0%), a wider cell (where the site was the same) by 0.008 eV (0.4%), and more held layers by 0.09 eV (4.8%), where the percentages are of those energies' mean size.", "method": "Plane-wave PAW DFT. rev-vdW-DF2 made the structures and vibrations, from starts that learned potentials proposed, and r²SCAN+rVV10, optB88-vdW and RPBE are single points on those structures. optB88-vdW is close kin to rev-vdW-DF2, so their agreement shows little, and RPBE has no dispersion, so it binds large fragments too weakly. A star marks what is adsorbed. Each fragment is alone in its cell on a clean face, where a film that grows is crowded and rough. Energies are electronic, with no zero-point energy unless they say so. The slab is Ru56, with its lowest 28 atoms held, in a cell of 0.93 nm² by 22.5 Å, with a dipole correction. Its k-mesh is 2×2 shifted for structures and 3×3 for energies, which are extrapolated from a Gaussian smearing of 0.2 eV. Each energy had a search for lower electronic states. rev-vdW-DF2's also tested for a magnet, and the other methods have spin only where it found one. Free molecules and solids were relaxed in rev-vdW-DF2 too, in cells and meshes of their own, and each method has one cutoff for them and the slab. Atoms count as bonded within 1.22 times the sum of their covalent radii plus 0.1 Å, and hollows of different stacking aren't told apart. Wavenumbers are with the slab held still, so by the reduced mass the stretch of a bond to one of its atoms is too low, by up to about half where that atom is much the lighter.", "search": "The learned potential PET-MAD relaxed 112 starts, which were made by docking it at random sites. It then tried 64 changes to the lowest. Another learned potential relaxed 144 more starts. DFT relaxed 5 of the proposed structures.", "known_errors": ["Against 9 binding energies of H, O and small molecules on Ru, Rh and Ir, derived from measurements, the mean absolute error was 0.33 eV (29% of the mean size) in rev-vdW-DF2, 0.49 (43%) in r²SCAN+rVV10, 0.33 (29%) in optB88-vdW and 0.29 (25%) in RPBE. In rev-vdW-DF2, all of them were too strong. RPBE's error is mostly that of NH₃ and two alkanes, which it binds too weakly or not at all. In rev-vdW-DF2, 7 differences between them of over 0.2 eV (0.61 on average) were 25% off, and 100% had the right sign. So rev-vdW-DF2 missed our pass mark (0.2 eV and 25%, with differences under 50% off and 85% right in sign). Trends between faces are barely tested. No measured case had a halogen, a precursor or a large ligand, or was on Mo or a compound.", "A random 75 early fragments were searched again, about three times as hard and from another seed. In rev-vdW-DF2 that found a state over 0.1 eV lower (3% of a mean formation energy) in 6 of them, by at most 0.8 eV. The larger ones among them had had about 50 to 65 starts on PET-MAD, where later ones have 112."], "first_starts_that_became_something_else_on_PET-MAD": {"CCHC* + H*": 2, "CHCC* + H*": 1, "CHCCH*": 1}, "formation_energy_eV": {"reaction": "3 CH4(g) → CHCHC* + 5 H2(g)", "rev-vdW-DF2": 2.12, "r²SCAN+rVV10": 2.33, "optB88-vdW": 2.34, "RPBE": 3.28, "range": "1.16 eV, 46% of their mean size (0.22 eV without RPBE)", "signs": "agree"}, "in_rev-vdW-DF2": {"bonded": "C to 4 Ru; C to 2 Ru; C to 3 Ru", "bonds_to_the_slab_Å": {"C1–Ru(s)": [2.11, 2.11, 2.13, 2.13], "C2–Ru(s)": [2.33, 2.33], "C4–Ru(s)": [2.11, 2.26, 2.26]}, "own_bonds_Å": {"C1–C2": 1.45, "C2–H3": 1.1, "C2–C4": 1.45, "C4–H5": 1.1}, "bader_charge_e": -0.92, "bader_charges_e": {"C1": -0.57, "C2": -0.1, "H3": 0.07, "C4": -0.39, "H5": 0.07}, "work_function_eV": {"clean": 5.2, "with_it": 4.66}, "d_band_centre_of_the_bonded_atoms_when_clean_eV": -1.38, "largest_move_of_a_slab_atom_Å": 0.11, "wavenumbers_cm-1": "161 254 290 347 427 430 578 779 883 998 1075 1121 1249 2979 2998", "poses_and_their_eV_above_it_on_the_structures_mesh": [["C to 4 Ru; C to 2 Ru; C to 3 Ru", 0.0], ["C to 4 Ru; C to 1 Ru; C to 2 Ru", 0.03], ["C to 4 Ru; C to 1 Ru; C to 2 Ru", 0.21], ["C to 3 Ru; C to 1 Ru; C to 2 Ru", 0.3], ["C to 4 Ru; C to 1 Ru; C to 2 Ru", 0.35]], "structure_Å": "C1 0.00 0.00 0.79; C2 -0.98 0.00 1.86; H3 -0.70 0.01 2.92; C4 -2.38 0.00 1.48; H5 -3.07 0.01 2.33; Ru(s) 1.31 1.33 -0.24; Ru(s) 1.31 -1.33 -0.24; Ru(s) -1.36 1.44 0.06; Ru(s) -1.36 -1.44 0.06; Ru(s) -3.55 0.00 -0.27"}, "run_times": ["a search for a fragment's poses with the learned potential PET-MAD (61 atoms): 266 s on 16 vCPUs (Intel Xeon).", "relaxations with a learned potential, and not DFT (61 atoms): 18 s on one shared H100.", "rev-vdW-DF2 relaxation of a slab, 6 runs (56 to 61 atoms): 27 to 246 s each on 16 vCPUs (AMD EPYC, Intel Xeon).", "rev-vdW-DF2 single point on a slab, with a search for lower electronic states, 4 runs (56 to 61 atoms): 19 to 330 s each on 16 vCPUs (AMD EPYC, Intel Xeon).", "r²SCAN+rVV10 single point on a slab, with a search for lower electronic states, 2 runs (56 to 61 atoms): 134 to 138 s each on 16 vCPUs (AMD EPYC).", "optB88-vdW single point on a slab, with a search for lower electronic states, 2 runs (56 to 61 atoms): 44 to 45 s each on 16 vCPUs (AMD EPYC).", "RPBE single point on a slab, with a search for lower electronic states, 2 runs (56 to 61 atoms): 28 to 65 s each on 16 vCPUs (AMD EPYC, Intel Xeon).", "rev-vdW-DF2 force constants of an adsorbate by finite differences in the DFT code (61 atoms): 338 s on 16 vCPUs (AMD EPYC)."]}